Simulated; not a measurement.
{"formula": "Ba4CaCu2O6(CO3)", "space_group": "Amm2", "property": "effective masses", "method": {"name": "r²SCAN without spin–orbit coupling or phonons, as the bare bands' conductivity masses, averaged over each edge's carriers at 300 K", "program": "The DFT code and BoltzTraP2 26.3.1"}, "notes": ["A carrier's mass is the harmonic mean over directions.", "The distance to the next band is the least at one k-point, among the states within 0.1 eV of the edge.", "Values are capped at 50 mₑ. A heavier mass is only rough, and the interpolation's noise can make it far too light.", "Coordinates of k are in the reciprocal axes of the conventional cell."], "caution": "Some of these results are doubtful; see the notes after them.", "structure": {"cell": {"a": 8.188, "b": 8.032, "c": 8.271}, "sites": [["Ba", "8f", 0.2333, 0.2479, 0], ["Ca", "2a", 0, 0, 0.254], ["Cu", "2a", 0, 0, 0.7512], ["Cu", "2b", 0.5, 0, 0.2672], ["C", "2b", 0.5, 0, 0.7776], ["O", "2a", 0, 0, 0.5295], ["O", "2a", 0, 0, 0.9748], ["O", "2b", 0.5, 0, 0.9342], ["O", "4c", 0.2812, 0, 0.2641], ["O", "4c", 0.3624, 0, 0.702], ["O", "4d", 0, 0.2253, 0.7513]], "relaxed_in": "r²SCAN", "starting_structure": "a calculated one from the Materials Project"}, "values": {"electron_mass_mₑ": 1.1, "electron_masses_by_direction_mₑ": {"along b": 0.68, "along c": 0.73, "along a": "over 50"}, "electron_density_of_states_mass_mₑ": 2.1, "effective_density_of_conduction_states_at_300_K_per_cm3": 7.5e+19, "conduction_bottom_at": "zone-boundary point k = (0.5, 0, 1)", "distance_to_the_next_conduction_band_eV": 2.5, "hole_mass_mₑ": 5.1, "hole_masses_by_direction_mₑ": {"along c": 3.7, "along b": 3.8, "along a": 19}, "hole_density_of_states_mass_mₑ": 6.1, "effective_density_of_valence_states_at_300_K_per_cm3": 3.8e+20, "valence_top_at": "zone-boundary point k = (0.5, 0, 0)", "distance_to_the_next_valence_band_eV": 0.03}, "ground_state": {"method": "r²SCAN", "program": "dft", "energy_above_hull_meV_per_atom": 0, "magnetic_order": "none"}, "notes_on_the_results": {"notes": ["Electrons, whose edge lies at the zone-boundary point k = (0.5, 0, 1): 0.68 mₑ along b, 0.73 along c and 390 along a, with a harmonic mean of 1.05. Their density-of-states mass, with all bands and valleys, is 2.07 mₑ. At the edge's own wavevector, the next band lies 2.95 eV higher. Among the states within 0.1 eV of the edge, that vertical distance falls to about 2.50 eV.", "The gap of these bands, 0.57 eV, is well under HSE06's with spin–orbit coupling, 2.09, but HSE06 can overstate the gaps of such compounds, so either may be the nearer.", "The remaining notes are on the crystal's structure and ground state.", "At its size, the gap in r²SCAN is typically 20 to 40% too narrow, by our tests, and can be under half the real one."], "on_the_method": {"known_error": "We have no test on bands as narrow as its holes', whose masses depend strongly on the functional, and whose real carriers often hop as small polarons."}}, "run_times": {"this_property": ["r²SCAN single point with band energies, 5 runs (17 atoms, 108 k-points): from 16 s (bands at 42 k-points) to 47 s (bands at 320 k-points) on 16 vCPUs (AMD EPYC), summing to 2.8 min.", "BoltzTraP2, band interpolation and Boltzmann transport (17 atoms, 3 bands, 502 irreducible k-points): 4 s on 4 vCPUs (AMD EPYC).", "Together these used 45 vCPU-minutes."]}}